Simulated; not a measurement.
{"fragment": "COOH", "formula": "CHO2", "covered_by": "acac*, 3 in the cell, or 1.8 a nm²", "abbreviations": {"acac": "acetylacetonate, C5H7O2"}, "face": "Mo(321)", "about": "Part of a network of reactions for the thermal atomic layer deposition of Mo on itself. The slab was cut from the crystal at rev-vdW-DF2's lattice (a = 3.149 Å), and is 8.2 Å thick, with its lowest 45% of atoms held. It has narrow (110) terraces, between close-packed steps. In rev-vdW-DF2's tests of this slab with Cl, CO and an adatom, a finer k-mesh than the energies' moved an energy of adsorption by up to 0.02 eV (0.9%), a wider cell (where the site was the same) by 0.010 eV (0.5%), and more held layers by 0.007 eV (0.4%), where the percentages are of those energies' mean size.", "method": "Plane-wave PAW DFT in our DFT code. rev-vdW-DF2 made the structures and vibrations, from starts that learned potentials proposed, and r²SCAN+rVV10, optB88-vdW and RPBE are single points on those structures. optB88-vdW is close kin to rev-vdW-DF2, so their agreement shows little. RPBE has no dispersion, so it binds large fragments too weakly, to the slab and to each other. A star marks what is adsorbed. Energies are electronic, with no zero-point energy unless they say so. PET-MAD ran with D3 dispersion. The slab is Mo99, with its lowest 45 atoms held, in a cell of 1.67 nm² by 27.5 Å, with a dipole correction. Its k-mesh is 2×2 shifted for structures and 2×2 shifted for energies, which are extrapolated from a Gaussian smearing of 0.2 eV. Each energy had a search for lower electronic states. rev-vdW-DF2's also tested for a magnet, and the other methods have spin only where it found one. In a bond or a structure the slab's atoms are marked (s) and the layer's (l), and z is from the slab's highest atom under the layer alone. Atoms count as bonded within 1.22 times the sum of their covalent radii plus 0.1 Å, and hollows of different stacking aren't told apart. Wavenumbers are with the slab held still, so by the reduced mass the stretch of a bond to one of its atoms is too low, by up to about half where that atom is much the lighter. The layer is held still too, so the stretch of a heavy atom's bond to one of its light atoms can be several times too low. The layer's copies are spectators, and whatever the equation names is added to them. Every structure has that same count, which stay whole on the slab but are arranged anew, and its energy is taken against the layer alone, as its own search arranged it, which needn't be the lowest way. What is added can squeeze the spectators into the rest of a small cell, which can cost more than on a wide face at this coverage. Only a metal atom that is added, bare or in a complex, may bond to spectators, and not if one of its ligands is their like. Any other bond to one counts as another species, and so as another step. Whether such a layer would form, or last at a process's temperature, isn't tested here.", "the_layer_alone_in_rev-vdW-DF2": {"copies_by_their_bonds": {"C to 1 Mo; C to 2 Mo (×2); O to 2 Mo (×2)": 2, "O to 2 Mo (×2)": 1}}, "known_errors": ["Against 9 binding energies of H, O and small molecules on Ru, Rh and Ir, derived from measurements, the mean absolute error was 0.33 eV (29% of the mean size) in rev-vdW-DF2, 0.49 (43%) in r²SCAN+rVV10, 0.33 (29%) in optB88-vdW and 0.29 (25%) in RPBE. In rev-vdW-DF2, all of them were too strong. RPBE's error is mostly that of NH₃ and two alkanes, which it binds too weakly or not at all. In rev-vdW-DF2, 7 differences between them of over 0.2 eV (0.61 on average) were 25% off, and 100% had the right sign. So rev-vdW-DF2 missed our pass mark (0.2 eV and 25%, with differences under 50% off and 85% right in sign). Trends between faces are barely tested. No measured case had a halogen, a precursor or a large ligand, or was on Mo or a compound.", "That check is of clean faces. Among spectators only two values were checked, water's binding among O on Ru and CO's barrier to burning among O on Rh (with 0.44 of a layer, against the measured 0.5), and the mean absolute error was 0.18 eV (20% of the mean size) in rev-vdW-DF2, 0.33 (37%) in r²SCAN+rVV10, 0.18 (21%) in optB88-vdW and 0.27 (30%) in RPBE. These are too few for a pass.", "A lower arrangement may exist. A fragment that is no step's reactant has seldom had such a start.", "Of 161 random states and tops on covered faces, a search twice as long from another seed found one lower by over 0.1 eV for 29 (18%), by 1.12 eV at most, and only a higher one for 25. It found one for 1 of the 2 that had none.", "In 14 random cases with no spin in the narrower cells, VASP's r²SCAN+rVV10 gave the saddles' heights over their two ends within 0.008 eV of this program's on average (1.0% of their mean size), and 0.04 eV at worst."], "search": "The learned potential PET-MAD relaxed 65 starts, and then 32 changes to the lowest. Some were set aside, as a spectator broke up (6 starts); it broke up (2 starts). Another learned potential relaxed the lowest again. DFT relaxed 4 of the proposed structures.", "reaction": "2 H2O(g) + CH4(g) → COOH* + 3.5 H2(g)", "its_energy_eV": {"covered": {"rev-vdW-DF2": 0.31, "r²SCAN+rVV10": 0.34, "optB88-vdW": 0.24, "RPBE": 1.36, "range": "1.12 eV, 199% of their mean size (0.10 eV without RPBE)", "signs": "agree"}, "clean": {"rev-vdW-DF2": 0.37, "r²SCAN+rVV10": 0.41, "optB88-vdW": 0.31, "RPBE": 1.22}}, "rise_from_the_clean_face_eV": {"rev-vdW-DF2": -0.06, "r²SCAN+rVV10": -0.08, "optB88-vdW": -0.08, "RPBE": 0.14, "range": "0.22 eV, of values near zero (0.02 eV without RPBE)", "signs": "differ, but only by RPBE's"}, "in_rev-vdW-DF2": {"bonded": "O to 2 Mo; C to 3 Mo", "bonded_on_the_clean_face": "O to 2 Mo; C to 2 Mo", "bonds_to_the_slab_Å": {"O1–Mo(s)": [2.15, 2.24], "C2–Mo(s)": [2.12, 2.61, 2.66]}, "own_bonds_Å": {"O1–C2": 1.35, "C2–O3": 1.36, "O3–H4": 0.98}, "bader_charge_e": -0.91, "bader_charges_e": {"O1": -1.14, "C2": 0.75, "O3": -1.09, "H4": 0.56}, "work_function_eV": {"the_layer_alone": 3.55, "with_it": 3.64}, "wavenumbers_cm-1": "44 141 225 264 359 436 584 657 995 1127 1275 3519", "to_the_nearest_spectators_Å": ["O1–H(l) 2.50", "O3–H(l) 3.24", "H4–O(l) 3.41"], "structure_Å": "O1 0.00 0.00 1.50; C2 0.59 -1.15 1.12; O3 1.21 -1.73 2.17; H4 1.61 -2.56 1.83; Mo(s) 0.84 1.14 -0.12; Mo(s) -1.62 -0.23 -0.03; Mo(s) 0.36 -1.89 -0.86; H(l) -1.19 -0.23 3.68; H(l) 3.18 0.83 2.52; O(l) 3.80 -5.16 1.52"}, "notes": ["Some of the clean face's values are from a cell of another width."], "run_times": ["a search for a fragment's layers with the learned potential PET-MAD (225 atoms): 10,186 s on 16 vCPUs (AMD EPYC).", "anneals by molecular dynamics, and relaxations with a learned potential, and not DFT (141 atoms): 88 s on one shared H100.", "relaxations with a learned potential, and not DFT, 2 runs (141 to 145 atoms): 1 to 3 s each on one shared H100.", "rev-vdW-DF2 relaxation of a slab in our DFT code, 8 runs (141 to 145 atoms): 270 to 2,472 s each on 16 vCPUs (AMD EPYC, Intel Xeon).", "rev-vdW-DF2 single point on a slab in our DFT code, with a search for lower electronic states, 5 runs (141 to 145 atoms): 96 to 865 s each on 16 vCPUs (AMD EPYC, Intel Xeon).", "a search for a fragment's poses with the learned potential PET-MAD (103 atoms): 592 s on 16 vCPUs (AMD EPYC).", "a search for a fragment's poses among spectators with the learned potential PET-MAD (145 atoms): 908 s on 16 vCPUs (Intel Xeon).", "r²SCAN+rVV10 single point on a slab in our DFT code, with a search for lower electronic states, 2 runs (141 to 145 atoms): 347 to 462 s each on 16 vCPUs (AMD EPYC).", "optB88-vdW single point on a slab in our DFT code, with a search for lower electronic states, 2 runs (141 to 145 atoms): 231 to 267 s each on 16 vCPUs (AMD EPYC, Intel Xeon).", "RPBE single point on a slab in our DFT code, with a search for lower electronic states, 2 runs (141 to 145 atoms): 63 to 74 s each on 16 vCPUs (AMD EPYC).", "rev-vdW-DF2 force constants of an adsorbate by finite differences in our DFT code (145 atoms): 1,448 s on 16 vCPUs (Intel Xeon)."]}